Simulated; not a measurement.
{"formula": "Y4GeAs3", "space_group": "Pm-3m", "property": "electric field gradients and quadrupole couplings", "method": {"name": "r²SCAN", "program": "dft", "known_error": "In our tests on 74 crystals, 83 quadrupole couplings of various elements lay typically 10% from the measured ones, and within 25% four times in five, though small ones can be far off."}, "notes": ["The gradients are for atoms at rest. Vzz is the tensor's principal value of largest size. A coupling is the size of eQVzz/h, for the isotope's tabulated quadrupole moment Q (Stone, IAEA, INDC(NDS)-0833, 2021). A site's number counts its element's sites in the structure's order."], "caution": "Some of these results are doubtful; see the notes after them.", "structure": {"cell": {"a": 5.835}, "sites": [["Y", "1a", 0, 0, 0], ["Y", "3c", 0, 0.5, 0.5], ["Ge", "1b", 0.5, 0.5, 0.5], ["As", "3d", 0.5, 0, 0]], "relaxed_in": "r²SCAN", "starting_structure": "a calculated one from the Alexandria database"}, "values": {"sites": {"Y1": {"Vzz_1e21_V_per_m2": 0.0}, "Y2": {"Vzz_1e21_V_per_m2": 0.29, "asymmetry": 0.0}, "Ge": {"Vzz_1e21_V_per_m2": 0.0}, "As": {"Vzz_1e21_V_per_m2": -1.52, "asymmetry": 0.0, "Vzz_axis": "along ⟨100⟩ (towards a neighbouring Y)", "isotope": "75As", "quadrupole_coupling_size_MHz": 11.4, "highest_NQR_line_MHz": 5.72}}}, "ground_state": {"method": "r²SCAN", "program": "dft", "energy_above_hull_meV_per_atom": 60, "magnetic_order": "none"}, "notes_on_the_results": {"notes": ["Among the atoms of As, Vzz lies along 3 different directions.", "By Löwdin's projections, As's p orbital along the axis of Vzz holds 1.37 electrons, and the two across it 1.34 each on average. These counts move charge from anions to cations, so they compare only between sites with like neighbours, and to about 0.03 electron. In our tests an imbalance of under 0.2 electron followed the gradient poorly.", "At Y2, a coarser mesh of k-points may change the gradient by up to a quarter, or by 0.04 × 10²¹ V/m² where it is small."]}, "run_times": {"this_property": ["r²SCAN single point with electric field gradients, 2 runs (8 atoms): 13 s (11×11×11 k-mesh) and 19 s (2,048 k-points) on 4 vCPUs (AMD EPYC).", "r²SCAN single point (8 atoms, 500 k-points): 10 s on 4 vCPUs (AMD EPYC).", "Together these used 2.8 vCPU-minutes."]}}